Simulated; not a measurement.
{"fragment": "CHCHCCHC", "formula": "C5H3", "face": "CoSi₂(110)", "about": "Part of a network of reactions for the thermal atomic layer deposition of CoSi2 on itself. The slab was cut from the crystal at rev-vdW-DF2's lattice (a = 5.349 Å), and is 7.6 Å thick, with its lowest 60% of atoms held and Co and Si outermost. In rev-vdW-DF2 its surface energy is 16% above that of the lowest face that was tried, (111), at chemical potentials midway between those of the film's equilibria with its two neighbouring solids. In rev-vdW-DF2's tests of this slab with Cl, CO and an adatom, a finer k-mesh than the energies' moved an energy of adsorption by up to 0.03 eV (1.8%), a wider cell (where the site was the same) by 0.02 eV (1.3%), and more held layers by 0.03 eV (1.8%), where the percentages are of those energies' mean size.", "method": "Plane-wave PAW DFT. rev-vdW-DF2 made the structures and vibrations, from starts that learned potentials proposed, and r²SCAN+rVV10, optB88-vdW and RPBE are single points on those structures. optB88-vdW is close kin to rev-vdW-DF2, so their agreement shows little, and RPBE has no dispersion, so it binds large fragments too weakly. A star marks what is adsorbed. Each fragment is alone in its cell on a clean face, where a film that grows is crowded and rough. Energies are electronic, with no zero-point energy unless they say so. The slab is Co30Si60, with its lowest 54 atoms held, in a cell of 1.21 nm² by 22.5 Å, with a dipole correction. Its k-mesh is 2×2 shifted for structures and 3×3 shifted for energies, which are extrapolated from a Gaussian smearing of 0.2 eV. Each energy had a search for lower electronic states. rev-vdW-DF2's also tested for a magnet, and the other methods have spin only where it found one. Free molecules and solids were relaxed in rev-vdW-DF2 too, in cells and meshes of their own, and each method has one cutoff for them and the slab. Atoms count as bonded within 1.22 times the sum of their covalent radii plus 0.1 Å, and hollows of different stacking aren't told apart. Wavenumbers are with the slab held still, so by the reduced mass the stretch of a bond to one of its atoms is too low, by up to about half where that atom is much the lighter.", "search": "The learned potential PET-MAD relaxed 112 starts, which were made by docking it at random sites. It then tried 96 changes to the lowest. Another learned potential relaxed 144 more starts. DFT relaxed 2 of the proposed structures.", "known_errors": ["Against 9 binding energies of H, O and small molecules on Ru, Rh and Ir, derived from measurements, the mean absolute error was 0.33 eV (29% of the mean size) in rev-vdW-DF2, 0.49 (43%) in r²SCAN+rVV10, 0.33 (29%) in optB88-vdW and 0.29 (25%) in RPBE. In rev-vdW-DF2, all of them were too strong. RPBE's error is mostly that of NH₃ and two alkanes, which it binds too weakly or not at all. In rev-vdW-DF2, 7 differences between them of over 0.2 eV (0.61 on average) were 25% off, and 100% had the right sign. So rev-vdW-DF2 missed our pass mark (0.2 eV and 25%, with differences under 50% off and 85% right in sign). Trends between faces are barely tested. No measured case had a halogen, a precursor or a large ligand, or was on Mo or a compound.", "A random 75 early fragments were searched again, about three times as hard and from another seed. In rev-vdW-DF2 that found a state over 0.1 eV lower (3% of a mean formation energy) in 6 of them, by at most 0.8 eV. The larger ones among them had had about 50 to 65 starts on PET-MAD, where later ones have 112."], "first_starts_that_became_something_else_on_PET-MAD": {"cyclo[C(CHC)CHCH]*": 3, "cyclo[CCHCCHCH]*": 2, "cyclo[C(CHCH)CCH]*": 2, "CHCHCCCH*": 2, "others": 3}, "formation_energy_eV": {"reaction": "5 CH4(g) → CHCHCCHC* + 8.5 H2(g)", "rev-vdW-DF2": 5.43, "r²SCAN+rVV10": 5.88, "optB88-vdW": 5.47, "RPBE": 7.08, "range": "1.65 eV, 28% of their mean size (0.45 eV without RPBE)", "signs": "agree"}, "in_rev-vdW-DF2": {"bonded": "C to 1 Co and 1 Si (×3); C to 1 Co", "bonds_to_the_slab_Å": {"C1–Si(s)": [1.87], "C1–Co(s)": [1.9], "C4–Si(s)": [1.88], "C4–Co(s)": [2.14], "C5–Co(s)": [2.08], "C7–Si(s)": [1.88], "C7–Co(s)": [2.07]}, "own_bonds_Å": {"C1–C2": 1.37, "C2–H3": 1.1, "C2–C4": 1.46, "C4–C5": 1.43, "C5–H6": 1.1, "C5–C7": 1.42, "C7–H8": 1.09}, "bader_charge_e": -2.48, "bader_charges_e": {"C1": -0.95, "C2": -0.04, "H3": 0.03, "C4": -0.74, "C5": -0.08, "H6": 0.05, "C7": -0.81, "H8": 0.05}, "work_function_eV": {"clean": 5.09, "with_it": 4.76}, "d_band_centre_of_the_bonded_atoms_when_clean_eV": -1.17, "largest_move_of_a_slab_atom_Å": 0.3, "wavenumbers_cm-1": "205 257 282 378 404 446 462 494 547 597 674 767 811 912 1030 1135 1170 1232 1253 1376 1413 2942 3016 3046", "poses_and_their_eV_above_it_on_the_structures_mesh": [["C to 1 Co and 1 Si (×3); C to 1 Co", 0.0], ["C to 2 Si; C to 1 Co and 1 Si (×2); C to 1 Co", 0.1]], "structure_Å": "C1 0.00 0.00 1.13; C2 0.99 0.73 1.74; H3 0.73 1.55 2.43; C4 2.40 0.54 1.45; C5 3.45 1.26 2.11; H6 3.20 1.86 3.00; C7 4.75 1.37 1.54; H8 5.45 2.06 2.02; Co(s) -1.61 0.06 0.12; Si(s) 0.29 -1.47 0.00; Co(s) 3.33 1.96 0.15; Si(s) 2.86 -0.54 -0.03; Si(s) 5.25 0.34 0.06"}, "run_times": ["a search for a fragment's poses with the learned potential PET-MAD (98 atoms): 881 s on 16 vCPUs (AMD EPYC).", "relaxations with a learned potential, and not DFT (98 atoms): 34 s on one shared H100.", "rev-vdW-DF2 relaxation of a slab, 3 runs (90 to 98 atoms): 25 to 80 s each on 16 vCPUs (AMD EPYC, Intel Xeon).", "rev-vdW-DF2 single point on a slab, with a search for lower electronic states, 3 runs (90 to 98 atoms): 28 to 331 s each on 16 vCPUs (AMD EPYC).", "r²SCAN+rVV10 single point on a slab, with a search for lower electronic states, 2 runs (90 to 98 atoms): 133 to 234 s each on 16 vCPUs (AMD EPYC, Intel Xeon).", "optB88-vdW single point on a slab, with a search for lower electronic states, 2 runs (90 to 98 atoms): 46 to 93 s each on 16 vCPUs (Intel Xeon).", "RPBE single point on a slab, with a search for lower electronic states, 2 runs (90 to 98 atoms): 34 to 50 s each on 16 vCPUs (AMD EPYC, Intel Xeon).", "rev-vdW-DF2 force constants of an adsorbate by finite differences in the DFT code, 2 runs (98 atoms): 355 to 547 s each on 16 vCPUs (AMD EPYC)."]}